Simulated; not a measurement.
{"formula": "Ag2Cu(NO3)4", "space_group": "P-1", "property": "vacancy", "of": {"defect": "Ag vacancy", "site": ["Ag", "2i", 0.0552, 0.7965, 0.5321], "charge": 0}, "method": {"name": "r²SCAN supercell, relaxed in a fixed cell", "program": "dft", "known_error": "In 25 pure metals the vacancy's energy was 0.3 eV from the measured one on average and up to 1.1 eV off, and five vacancies other than O's in compounds with a gap were 0.2 to 1.1 eV too low; no alloy or metallic compound was checked, and of magnetic compounds only two oxides, whose O vacancies were 0.3 and 0.9 eV too high."}, "notes": ["It is in a ferromagnetic supercell of 114 atoms that repeats every 11.2 Å.", "In the compound the chemical potential of Ag is at most its element's, and wherever it is lower, the vacancy costs less by as much.", "Only the neutral defect was calculated, though in a crystal with a gap a charged one may cost less.", "An element's sites are numbered in the order in which the structure lists them.", "The remaining notes are on the crystal's structure and ground state.", "r²SCAN can choose the wrong magnetic order, or give one to a crystal that really has none."], "caution": "Some of these results are doubtful; see the notes after them.", "structure": {"cell": {"a": 7.549, "b": 8.035, "c": 8.623, "alpha": 66.06, "beta": 87.53, "gamma": 86.49}, "sites": [["Ag", "2i", 0.0552, 0.7965, 0.5321], ["Ag", "2i", 0.4263, 0.291, -0.0137], ["Cu", "1a", 0, 0, 0], ["Cu", "1h", 0.5, 0.5, 0.5], ["N", "2i", 0.0915, 0.3436, 0.778], ["N", "2i", 0.2253, 0.8489, 0.8369], ["N", "2i", 0.2946, 0.4026, 0.2978], ["N", "2i", 0.3975, 0.8664, 0.3085], ["O", "2i", 0.0344, 0.6789, 0.2959], ["O", "2i", 0.0967, 0.9168, 0.7406], ["O", "2i", 0.1393, 0.215, 0.9223], ["O", "2i", 0.1787, 0.4814, 0.7257], ["O", "2i", 0.2183, 0.8588, 0.9814], ["O", "2i", 0.2297, 0.4057, 0.1686], ["O", "2i", 0.2382, 0.311, 0.4436], ["O", "2i", 0.2933, 1.0008, 0.2657], ["O", "2i", 0.3582, 0.728, 0.448], ["O", "2i", 0.3559, 0.7733, 0.7987], ["O", "2i", 0.4294, 0.5005, 0.2831], ["O", "2i", 0.466, 0.1431, 0.7715]], "relaxed_in": "r²SCAN", "starting_structure": "a calculated one from the Materials Project"}, "values": {"formation_energy_with_its_atom_put_in_its_element_eV": 1.21, "the_same_with_no_atom_moved_eV": 1.47, "element_as": "fcc Ag (space group Fm-3m)", "change_of_net_moment_muB": -1.0}, "ground_state": {"method": "r²SCAN", "program": "dft", "energy_above_hull_meV_per_atom": 0, "magnetic_order": "ferromagnetic", "kind_of_order_is_decided_in_this_method": false}, "notes_on_the_results": {"notes": ["Of the sites that DFT relaxed, the cheapest is Ag1.", "Relaxing moves the nearest atoms: 7 O by 0.01 to 0.18 Å outwards.", "The crystal's gap in r²SCAN is 1.31 eV, and the vacancy leaves 1.0 holes in the valence band or near it. Further empty levels lie down to about 0.1 eV under the conduction band.", "Many real oxides, nitrides and halides trap a hole on one or two anions beside a cation's vacancy, and a functional without exact exchange tends to spread it. So such a vacancy's empty levels may lie much deeper in the gap, and nothing here shows that it is a shallow acceptor.", "A learned potential (PET-OMat) gave DFT its first guesses, and found no other low minimum by pushing the atoms around this vacancy. Also relaxed: Ag2, 0.02 eV higher (its largest move is Ag's 0.86 Å and its shortest new contact is Ag–O at 2.65 Å).", "The remaining notes are on the crystal's structure and ground state.", "The magnetic order is undecided, since the lowest states are too close to rank with confidence.", "The gap depends on the order: in r²SCAN and on the same k-points, another state, with opposed spins and no net moment, has a gap that is 0.10 eV wider.", "Without a U, the gap in r²SCAN of a compound with moments on an open d shell can be several times too narrow."]}, "run_times": {"this_property": ["The learned potential PET-OMat, relaxations of a supercell with a vacancy (113 atoms, 2 defect positions): 7.9 min on 16 vCPUs (Intel Xeon).", "r²SCAN relaxation in a fixed cell, 4 runs (6 k-points, spin-polarised): from 72 s (113 atoms, 6 steps) to 3.7 min (113 atoms, 10 steps) on 16 vCPUs, summing to 11 min.", "r²SCAN single point, 9 runs (spin-polarised): from 25 s (38 atoms, 18 k-points) to 2.1 min (113 atoms, 12 k-points) on 16 vCPUs, summing to 12 min.", "Together these used 8.4 vCPU-hours.", "Its runs, timed or not, include those on the perfect crystal, but not any shared ones behind its element's energy."]}}